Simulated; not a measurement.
{"formula": "AuAsOS", "space_group": "P2_1", "property": "elastic stiffness", "method": {"name": "r²SCAN, from the stresses under strains of about 1% with the atoms relaxed, at 0 K", "program": "dft", "known_error": "In our tests of r²SCAN on semiconductors and insulators without moments, the bulk modulus was typically 6% from the measured one (167 crystals), and the shear modulus 4%, mostly too high (57)."}, "notes": ["The constants are the independent ones, in Voigt's notation, with x along a and y in the plane of a and b.", "The first three moduli are a polycrystal's, as Hill's means of Reuss's and Voigt's bounds, and they give the sound speeds and the Debye temperature. The hydrostatic bulk modulus is a single crystal's, in the limit of zero pressure. The minimum conductivity is Cahill's estimate of what vibrations alone would carry in the same solid fully disordered, at high temperature, and isn't the crystal's.", "An elastically stable crystal can still have unstable vibrations.", "The values leave out spin–orbit coupling.", "The remaining notes are on the crystal's structure and ground state.", "In our tests on compounds of Rh, Ir, Pd, Pt or Au with oxygen or a halogen, the gap in r²SCAN was typically 30 to 50% narrower than HSE06's, which may itself be too wide.", "With spin–orbit coupling a gap in r²SCAN is usually too narrow, so it needn't be nearer the real one than the gap without."], "caution": "Some of these results are doubtful; see the notes after them.", "structure": {"cell": {"a": 6.607, "b": 4.559, "c": 12.325, "beta": 98.16}, "sites": [["Au", "2a", 0.0544, 0, 0.1866], ["Au", "2a", 0.3406, 0.2102, -0.0003], ["As", "2a", 0.0335, 0.7502, 0.5926], ["As", "2a", 0.452, 0.3899, 0.7046], ["O", "2a", 0.0804, -0.077, 0.466], ["O", "2a", 0.2971, 0.6286, 0.6151], ["S", "2a", 0.2229, 0.2003, 0.8141], ["S", "2a", 0.3598, 0.2465, 0.1874]], "relaxed_in": "r²SCAN", "starting_structure": "a calculated one from the Open Quantum Materials Database"}, "values": {"bulk_modulus_GPa": 14.5, "shear_modulus_GPa": 7.9, "young_modulus_GPa": 20.0, "poisson_ratio": 0.27, "elastically_stable": true, "elastic_constants_GPa": {"C11": 38.8, "C12": 12.3, "C13": 6.5, "C22": 24.8, "C23": 8.0, "C33": 35.7, "C44": 4.8, "C55": 7.9, "C66": 8.5, "C15": 2.7, "C25": 3.8, "C35": 9.9, "C46": 1.8}, "density_g_per_cm3": 5.78, "hydrostatic_bulk_modulus_GPa": 12.1, "bulk_modulus_bounds_GPa": [12.1, 17.0], "shear_modulus_bounds_GPa": [6.7, 9.1], "universal_anisotropy_index": 2.2, "bulk_over_shear_modulus": 1.85, "young_moduli_along_x_y_z_GPa": [32.5, 19.5, 22.8], "linear_compressibilities_along_x_y_z_per_TPa": [14.2, 31.6, 36.6], "longitudinal_sound_speed_km_per_s": 2.08, "transverse_sound_speed_km_per_s": 1.17, "mean_sound_speed_km_per_s": 1.3, "debye_temperature_K": 136, "minimum_lattice_thermal_conductivity_W_per_m_K": 0.3}, "ground_state": {"method": "r²SCAN", "program": "dft", "energy_above_hull_meV_per_atom": 65, "magnetic_order": "none"}, "notes_on_the_results": {"notes": ["The crystal is so anisotropic that its polycrystal's moduli are only a rough guide.", "The remaining notes are on the crystal's structure and ground state.", "The crystal's relaxation moved far from the starting structure."]}, "run_times": {"this_property": ["r²SCAN relaxation in a fixed cell for the elastic constants, 9 runs (16 atoms, 60 k-points): from 17 s (4 steps) to 71 s (9 steps) on 16 vCPUs, summing to 7.5 min."]}}